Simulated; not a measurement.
{"title": "C in place of N, by its depth in H-covered GaN(000-1)", "sort": "surface segregation", "process": "epitaxy on GaN from the vapour, or its doping, pretreatment or contamination", "equation": "C (deep) + N (shallow) → C (shallow) + N (deep)", "surface": "H-covered GaN(000-1): the face that ends in N. Three top atoms in four bear H.", "series": [{"series": "surface segregation, as the face changes (dopant: C; its sublattice: anion sites; crystal: GaN; cover: H)", "what_changes": "the face", "here": "(000-1), with one top atom in four uncovered"}, {"series": "surface segregation, as the dopant changes (its sublattice: anion sites; crystal: GaN; face: (000-1); cover: H; with one top atom in four uncovered)", "what_changes": "the dopant", "here": "C"}], "method": {"slab": "The slab has 10 atomic layers, and was built at the bulk's r²SCAN+rVV10 lattice constants. Its lowest two layers are held, as is the underside's ending of H on three dangling bonds in four and NH₃ on the fourth. The top's reconstruction and cover were chosen, and weren't tested against others. The dopant was relaxed from the lattice's sites. No other form, such as an interstitial, was searched for. For this record DFT relaxed all but the 45 held atoms of the slab's 150 (Ga₆₀CH₂₇N₆₂), in a periodic cell of 11.01 by 11.01 Å at 120° (1.05 nm²) that is 27.5 Å high.", "dft": "Plane-wave PAW DFT in our DFT code, with a cutoff of 510 eV (around which the plane waves fade out), a 2×2 mesh of k-points shifted from Γ by 0.5 and 0.5 of a step, Gaussian smearing of 0.02 eV and a dipole correction. Structures were converged on r²SCAN+rVV10's own forces, to 0.03 eV/Å unless a doubt says otherwise, by our optimiser, in which a learned potential only chooses the next point. Each energy is then a single point with a search for lower electronic states, magnetic ones included. The values in HSE06-D3(BJ), rev-vdW-DF2, RPBE and ωB97M-V are such single points on r²SCAN+rVV10's structures, and not those methods' own minima or saddles. RPBE has no dispersion term, so can put a state that dispersion binds, as it does a large adsorbed molecule, far too high.", "search": "Each slab was relaxed by DFT from the built lattice, with no search for rebuilt forms, so a lower form may exist."}, "known_errors": ["This sort of step missed our check against measurements. Against 6 measured segregation enthalpies on Si(001) and Ge(001), r²SCAN+rVV10 was off by 0.29 eV on average (53% of their mean size), and too low in 4. On the same structures the error was 0.30 eV (53%) in HSE06-D3(BJ), 0.26 eV (47%) in rev-vdW-DF2, 0.28 eV (51%) in RPBE. Of 9 differences over 0.3 eV between those cases, r²SCAN+rVV10 had the right sign in 8, and was off by 0.39 eV (72%) on average. The references are all one laboratory's, from growth that may not have reached equilibrium, and no compound was checked.", "On our structures, mostly of non-metals, VASP's single points repeated 133 of r²SCAN+rVV10's barriers to 0.008 eV on average (1% of their mean size), and 159 reaction energies to 0.012 eV (1%). A finer k-mesh moved such values by under 0.01 eV on average (under 1%), and by 0.17 eV at most.", "Segregation energies can depend more on the k-mesh than that average, where the dopant gives a carrier. A dopant can also give its carrier to the surface's own states, and its energy then needn't have levelled off by the deep reference's layer.", "Energies are electronic ones, extrapolated to no smearing, with no zero-point, thermal or entropy terms and no spin–orbit coupling. They hold for this slab and coverage, and the slab's size wasn't varied for this case."], "doubts": ["This thin slab has an unscreened field from the crystal's polarisation, which a thick film lacks. It shifts a charged dopant's energy with depth, so these values aren't a thick film's."], "values": [{"quantity": "segregation energy to the top atomic layer (a covered site)", "definition": "The neutral slab's energy with the C atom there, less that with it in the fifth atomic layer, so it's negative where the shallower site is favoured. There is one C atom to 105 Å² of the face, so neither state is the dilute bulk's. Where a layer has several such sites, the lowest counts. In a covered site the C atom starts bonded to that site's H.", "eV": {"r²SCAN+rVV10": -0.52, "HSE06-D3(BJ)": -0.65, "rev-vdW-DF2": -0.35, "RPBE": -0.28}, "agreement": "The slab's 3 methods with dispersion agree on the sign, and span 0.30 eV, or 58% of r²SCAN+rVV10's value. RPBE, without dispersion, has the same sign as r²SCAN+rVV10."}, {"quantity": "segregation energy to the top atomic layer (a threefold site)", "definition": "As for the value before, at this site.", "eV": {"r²SCAN+rVV10": -0.79, "HSE06-D3(BJ)": -1.01, "rev-vdW-DF2": -0.48, "RPBE": -0.42}, "agreement": "The slab's 3 methods with dispersion agree on the sign, and span 0.53 eV, or 67% of r²SCAN+rVV10's value. RPBE, without dispersion, has the same sign as r²SCAN+rVV10."}, {"quantity": "segregation energy to the third atomic layer", "definition": "As for the value before, at this site.", "eV": {"r²SCAN+rVV10": -0.26, "HSE06-D3(BJ)": -0.37, "rev-vdW-DF2": -0.18, "RPBE": -0.15}, "agreement": "The slab's 3 methods with dispersion agree on the sign, and span 0.19 eV, or 73% of r²SCAN+rVV10's value. RPBE, without dispersion, has the same sign as r²SCAN+rVV10."}], "states": {"about": "All of these are r²SCAN+rVV10's, unless a key names another method. An atom's number is its place in the cell, and a bonded neighbour is any atom within about 1.3 times the sum of the covalent radii, which at a saddle can be a mere contact. Atoms' moments are Hirshfeld's. A slab's gap and edges are those of the whole thin slab at its k-points, surface states and underside included, so they aren't the material's own. Those points omit Γ, so they can overstate even the slab's gap, and serve only to compare states. The dipole is the whole cell's, and is positive where its positive end is on top.", "each": [{"state": "C in the top atomic layer (a covered site)", "formula": "Ga₆₀CH₂₇N₆₂", "forms_relaxed_by_dft": 1, "bonded_neighbours_Å": {"C5": "H149 1.10, Ga19 1.92, Ga18 1.93, Ga15 1.95"}, "bader_charges_e": {"C5": -1.24}, "moments_muB": {"cell": 1.0, "N10": 0.67}, "gap_eV": {"r²SCAN+rVV10": 0.44, "HSE06-D3(BJ)": 1.28}, "band_edges_from_the_vacuum_eV": {"r²SCAN+rVV10": {"highest_filled": -4.27, "lowest_empty": -3.83}, "HSE06-D3(BJ)": {"highest_filled": -4.71, "lowest_empty": -3.43}}, "dipole_e_Å": 0.16, "positions_Å": "C5 1.83 3.18 19.39; Ga15 0.97 1.56 18.73; Ga18 3.62 3.17 18.66; Ga19 0.93 4.71 18.66; H149 1.85 3.18 20.49"}, {"state": "C in the top atomic layer (a threefold site)", "formula": "Ga₆₀CH₂₇N₆₂", "forms_relaxed_by_dft": 1, "bonded_neighbours_Å": {"C1": "Ga23 1.91, Ga15 1.91, Ga13 1.91"}, "bader_charges_e": {"C1": -1.35}, "moments_muB": {"cell": 1.0, "C1": 0.68}, "gap_eV": {"r²SCAN+rVV10": 2.16, "HSE06-D3(BJ)": 2.94}, "band_edges_from_the_vacuum_eV": {"r²SCAN+rVV10": {"highest_filled": -4.32, "lowest_empty": -2.16}, "HSE06-D3(BJ)": {"highest_filled": -4.77, "lowest_empty": -1.83}}, "dipole_e_Å": 0.22, "positions_Å": "C1 1.83 0.00 19.23; Ga13 3.66 0.00 18.66; Ga15 0.92 1.58 18.66; Ga23 0.92 -1.58 18.66"}, {"state": "C in the third atomic layer", "formula": "Ga₆₀CH₂₇N₆₂", "forms_relaxed_by_dft": 2, "bonded_neighbours_Å": {"C27": "Ga37 1.95, Ga39 1.96, Ga41 1.96, Ga15 1.97"}, "bader_charges_e": {"C27": -1.55}, "moments_muB": {"cell": 1.0, "N1": 0.41, "C27": 0.26}, "gap_eV": {"r²SCAN+rVV10": 0.66, "HSE06-D3(BJ)": 1.35}, "band_edges_from_the_vacuum_eV": {"r²SCAN+rVV10": {"highest_filled": -4.08, "lowest_empty": -3.43}, "HSE06-D3(BJ)": {"highest_filled": -4.46, "lowest_empty": -3.11}}, "dipole_e_Å": 0.32, "positions_Å": "Ga15 0.89 1.64 18.71; C27 0.92 1.59 16.74; Ga37 1.83 0.01 16.02; Ga39 -0.93 1.58 16.07; Ga41 1.85 3.18 16.07"}, {"state": "C in the fifth atomic layer", "formula": "Ga₆₀CH₂₇N₆₂", "forms_relaxed_by_dft": 2, "bonded_neighbours_Å": {"C53": "Ga41 1.95, Ga66 1.95, Ga67 1.98, Ga63 2.00"}, "bader_charges_e": {"C53": -1.5}, "moments_muB": {"cell": 1.0, "C53": 0.34}, "gap_eV": {"r²SCAN+rVV10": 0.32, "HSE06-D3(BJ)": 0.93}, "band_edges_from_the_vacuum_eV": {"r²SCAN+rVV10": {"highest_filled": -4.3, "lowest_empty": -3.98}, "HSE06-D3(BJ)": {"highest_filled": -4.8, "lowest_empty": -3.87}}, "dipole_e_Å": 0.16, "positions_Å": "Ga41 1.84 3.22 16.07; C53 1.86 3.19 14.13; Ga63 0.90 1.59 13.41; Ga66 3.69 3.15 13.45; Ga67 0.87 4.77 13.45"}]}, "run_times": ["r²SCAN+rVV10 relaxation in our DFT code, with the learned potential PET-MAD choosing the steps, 6 runs (150 atoms): 425 to 2,333 s each on 16 vCPUs (AMD EPYC 9755, Intel Xeon 6975P-C).", "r²SCAN+rVV10 single point in our DFT code, with a search for lower electronic states, 6 runs (150 atoms): 264 to 406 s each on 16 vCPUs (AMD EPYC, Intel Xeon).", "rev-vdW-DF2 single point in our DFT code, with a search for lower electronic states, 4 runs (150 atoms): 195 to 431 s each on 16 vCPUs (AMD EPYC, Intel Xeon).", "RPBE single point in our DFT code, with a search for lower electronic states, 4 runs (150 atoms): 242 to 488 s each on 16 vCPUs (Intel Xeon).", "HSE06-D3(BJ) single point in our DFT code, with a search for lower electronic states, 4 runs (150 atoms): 480 to 902 s each on 32 vCPUs (AMD EPYC).", "ωB97M-V single point in our DFT code, with a search for lower electronic states (150 atoms): 1,726 s on 32 vCPUs (AMD EPYC)."]}